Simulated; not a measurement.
{"material": "amorphous SiO₂/largely crystalline HfO₂ with an oxide layer of 50% Bi and 50% Sc, at 3.6×10¹⁴ cations/cm²", "family": "thinner and thicker dipole layers between amorphous silica and largely crystalline hafnia", "design": {"dopant": "Sc", "codopant": "Bi", "share": 50, "cations": 4}, "added_cations_1e14_per_cm2": {"Bi": 1.81, "Sc": 1.81}, "method": "Learned potentials made this structure. NEP89 quenched the two films, and PET-MAD relaxed them, and then, with every mass set to 25 u, melted the middle of the stack at 5000 K, held it at 3200 K for 4.5 ps, cooled it to 1400 K in 9 ps and then to 100 K, and relaxed it. r²SCAN at 500 eV (PAW, Γ point, dipole correction) then relaxed it for up to 12 steps, towards 0.12 eV/Å. Atoms tagged 0 stayed where the potentials put them, and those tagged 2 moved as one body. The undoped stacks' and crystalline oxides' values were calculated beforehand in the DFT code, with the same PAW files. A threshold shift is the vacuum step of a blank, which is the same stack with a layer of HfO₂, less this stack's. The blank's layer has as many cations as this one. What HSE06 adds to the blank is taken from a blank with eight. No cell was tested for whether bonds still join the silica to the hafnia.", "check_against_measurements": "At this dose the method failed its check. With La, Al and Y, mean shifts from the blank were 0.165 V off, where predicting no shift gives 0.166, though the three came out in the measured order. From the stack with no layer, which wasn't the check's zero, they were 0.05 V off. The measured values were interpolated or scaled from other doses, and the other elements and quantities are unchecked at this one. No measured shift was compared for Bi. Measured with Sc alone, in other stacks: −0.05 V for a whole film of its oxide, with fixed charge taken out (Adachi et al., ECS Transactions 11(4), 157, 2007).", "limits": "There is no silicon channel, gate metal or fixed charge, and the layer was put at the interface by hand. The potentials have no explicit long-range electrostatics. PET-MAD's energies favour large dipoles more than r²SCAN's do, so it probably exaggerates differences between layers. The slab's free faces can set its gap. The melt's height is fixed by an assumed volume for each oxide, which the added thickness mostly repeats.", "note": "This is one small glass. Its step scatters from glass to glass by 0.6 to 1.2 V, depending on the layer, so only the mean of many is a prediction. A state's shares are as the DFT code divides it among the atoms, and another division would give other shares.", "zero_of_the_shifts": "The blank only adds HfO₂ to HfO₂, which should shift nothing, yet its vacuum step lies 0.21 ± 0.05 V from that of the stack with no layer, for an unknown cause. So the zero of these shifts is unsure by about that much, and those from the blank were mostly more negative than the measured ones.", "threshold_shift_of_all_cells_V": {"mean": -0.332, "standard_error": 0.062, "cells": 126, "mean_from_the_stack_with_no_layer": -0.119}, "r2SCAN": {"vacuum_step_hafnia_less_silica_eV": -0.656, "slab_gap_eV": 4.153, "highest_filled_state_shares": {"O": 0.95, "Si": 0.0, "Hf": 0.05, "Sc": 0.0, "Bi": 0.0}, "lowest_empty_state_shares": {"O": 0.45, "Si": 0.02, "Hf": 0.04, "Sc": 0.06, "Bi": 0.42}, "threshold_shift_V": -1.076, "largest_force_left_eV_per_angstrom": 0.115, "dopants": {"Bi": {"effective_coordination_number": 3.37, "oxygen_bond_angstrom": 2.146, "share_of_its_oxygens_on_Si": 0.29, "share_of_its_oxygens_on_Hf": 0.71}, "Sc": {"effective_coordination_number": 4.73, "oxygen_bond_angstrom": 2.061, "share_of_its_oxygens_on_Si": 0.27, "share_of_its_oxygens_on_Hf": 0.82}}, "Si_O_Si_bridges": 42, "oxygens_on_one_Si": 12, "O_O_bonds": 0}, "structure_from_the_learned_potentials": {"cell_angstrom": [10.5, 10.5, 28.0], "elements": "O O O O Si O O Si Si Si O O Si O O O O Si Si O O O O O Si Si O Si O O O O O Si Si Si O Si Si Si Si O O O O O O Si O O O O O O O O O O Si Si Si O O Si O O Si O O O Si O O O O O Hf O O Hf O O O O Hf O O O O O O O Hf O Hf O Hf O O Hf O O Hf Hf Hf Hf O Hf Hf O O Hf O O Hf O O O O O O Hf Hf O Hf O O O O O Hf Hf Hf O O Hf O Hf O O Hf O O O O O Sc Bi O O O Bi O Sc", "tags": "1011010000011000100100010110010101111111100011011001010111101110100100012111122221221221111122111222111211122112121221212111211212122222122112221111111111", "positions_angstrom": [[2.17, 6.017, 10.472], [8.428, 9.501, 7.556], [1.205, 2.448, 9.771], [0.605, 6.11, 13.008], [6.46, 1.243, 6.08], [6.924, 6.305, 11.241], [7.334, 5.438, 5.797], [0.918, 10.482, 6.594], [5.293, 10.36, 8.324], [8.407, 6.592, 6.255], [3.147, 2.494, 6.163], [8.691, 5.064, 12.681], [7.547, 7.826, 11.409], [2.041, 4.934, 6.133], [6.105, 4.55, 8.047], [6.341, 0.931, 7.672], [5.202, 0.082, 9.918], [0.314, 2.493, 8.407], [7.405, 8.448, 8.252], [2.493, 9.241, 10.282], [0.814, 1.424, 7.316], [8.409, 8.034, 5.425], [5.873, 8.886, 7.863], [4.667, 5.261, 10.225], [0.693, 5.272, 7.001], [4.658, 0.64, 13.19], [5.278, 1.698, 12.085], [3.574, 0.929, 6.208], [9.287, 2.164, 8.8], [5.135, 2.711, 9.773], [3.861, 0.274, 7.684], [5.2, 7.582, 14.972], [2.281, 0.068, 5.696], [1.048, 9.334, 9.453], [10.173, 4.245, 18.021], [9.801, 6.126, 12.103], [6.232, 4.175, 12.676], [0.8, 6.417, 9.769], [8.53, 2.429, 10.232], [7.371, 4.827, 11.739], [3.026, 8.848, 11.782], [7.872, 6.982, 7.747], [10.147, 10.115, 5.645], [5.003, 0.852, 5.41], [9.073, 7.572, 11.955], [0.344, 7.958, 9.877], [0.218, 3.897, 7.666], [5.772, 1.461, 10.538], [1.423, 1.233, 12.231], [9.927, 5.966, 6.23], [1.153, 6.205, 8.228], [0.896, 4.264, 19.103], [7.592, 0.254, 5.419], [1.925, 8.898, 13.027], [3.555, 4.084, 8.174], [7.356, 1.342, 10.429], [3.41, 4.875, 12.485], [7.795, 3.862, 10.491], [0.561, 1.461, 10.932], [6.264, 4.364, 6.415], [3.552, 5.887, 11.228], [0.264, 0.073, 10.117], [10.151, 5.607, 10.568], [4.898, 4.13, 9.087], [9.644, 2.138, 11.367], [6.743, 2.852, 5.965], [3.355, 4.049, 6.548], [0.295, 0.671, 15.248], [0.94, 9.397, 7.798], [4.732, 4.597, 5.859], [8.635, 9.6, 5.947], [7.51, 8.476, 9.896], [4.726, 9.467, 20.775], [0.112, 5.633, 17.274], [0.166, 2.873, 17.283], [6.122, 4.188, 18.643], [9.755, 0.913, 16.942], [7.495, 0.721, 22.534], [2.197, 9.465, 20.569], [0.955, 2.468, 22.157], [7.495, 7.723, 22.546], [8.568, 7.646, 18.849], [7.495, 4.216, 22.541], [5.052, 4.221, 22.583], [4.495, 3.532, 13.378], [5.052, 7.715, 22.586], [4.731, 2.47, 20.77], [8.884, 9.518, 17.017], [8.598, 0.75, 18.935], [8.227, 2.117, 16.735], [3.341, 4.19, 18.888], [8.0, 7.791, 15.226], [6.2, 2.468, 22.163], [9.974, 9.467, 20.778], [6.517, 8.959, 14.604], [3.093, 5.992, 16.908], [7.176, 2.384, 18.382], [5.053, 0.72, 22.586], [7.446, 5.976, 20.586], [6.199, 9.467, 22.167], [5.648, 5.905, 16.93], [3.286, 7.722, 18.919], [9.559, 7.535, 16.836], [0.95, 5.968, 22.159], [1.922, 2.438, 18.474], [2.062, 9.444, 18.461], [3.366, 0.719, 18.929], [3.612, 7.718, 21.054], [6.195, 5.969, 22.167], [3.314, 9.521, 16.869], [0.338, 7.842, 15.368], [8.859, 7.719, 21.068], [3.163, 2.388, 16.942], [7.445, 9.469, 20.581], [4.514, 4.13, 17.208], [4.729, 5.97, 20.767], [10.307, 4.222, 22.588], [0.804, 7.916, 18.12], [2.248, 7.721, 22.533], [6.004, 9.599, 16.678], [9.975, 5.971, 20.773], [1.89, 6.1, 18.45], [7.329, 9.479, 18.41], [4.093, 9.923, 12.34], [3.615, 4.219, 21.051], [3.535, 1.608, 13.88], [6.046, 0.637, 18.71], [2.202, 2.47, 20.569], [6.039, 7.802, 18.558], [2.248, 4.215, 22.526], [4.63, 0.697, 17.269], [3.617, 0.718, 21.052], [8.863, 4.22, 21.066], [10.308, 0.719, 22.586], [9.978, 2.472, 20.774], [0.954, 9.465, 22.158], [0.885, 0.597, 18.231], [8.865, 0.719, 21.063], [2.248, 0.716, 22.522], [8.742, 4.171, 18.816], [7.062, 6.032, 18.513], [2.199, 5.974, 20.573], [10.306, 7.716, 22.59], [7.45, 2.474, 20.58], [8.191, 5.918, 16.843], [5.734, 0.304, 14.296], [4.563, 7.722, 17.116], [1.871, 7.036, 14.35], [5.642, 2.414, 16.946], [4.65, 4.252, 15.104], [6.808, 8.645, 12.591], [6.837, 5.885, 15.126], [3.81, 7.412, 11.767], [1.629, 0.418, 13.958]]}, "structure_after_r2SCAN": {"cell_angstrom": [10.5, 10.5, 28.0], "elements": "O O O O Si O O Si Si Si O O Si O O O O Si Si O O O O O Si Si O Si O O O O O Si Si Si O Si Si Si Si O O O O O O Si O O O O O O O O O O Si Si Si O O Si O O Si O O O Si O O O O O Hf O O Hf O O O O Hf O O O O O O O Hf O Hf O Hf O O Hf O O Hf Hf Hf Hf O Hf Hf O O Hf O O Hf O O O O O O Hf Hf O Hf O O O O O Hf Hf Hf O O Hf O Hf O O Hf O O O O O Sc Bi O O O Bi O Sc", "tags": "1011010000011000100100010110010101111111100011011001010111101110100100012111122221221221111122111222111211122112121221212111211212122222122112221111111111", "positions_angstrom": [[2.263, 6.109, 10.477], [8.428, 9.501, 7.556], [1.225, 2.465, 9.748], [0.63, 6.032, 13.09], [6.46, 1.243, 6.08], [7.006, 6.347, 11.199], [7.334, 5.438, 5.797], [0.918, 10.482, 6.594], [5.293, 10.36, 8.324], [8.407, 6.592, 6.255], [3.147, 2.494, 6.163], [8.741, 5.044, 12.617], [7.663, 7.852, 11.367], [2.041, 4.934, 6.133], [6.105, 4.55, 8.047], [6.341, 0.931, 7.672], [5.22, 0.103, 9.915], [0.314, 2.493, 8.407], [7.405, 8.448, 8.252], [2.589, 9.246, 10.187], [0.814, 1.424, 7.316], [8.409, 8.034, 5.425], [5.873, 8.886, 7.863], [4.736, 5.302, 10.171], [0.693, 5.272, 7.001], [4.778, 0.571, 13.236], [5.486, 1.605, 12.158], [3.574, 0.929, 6.208], [9.287, 2.164, 8.8], [5.117, 2.739, 9.867], [3.861, 0.274, 7.684], [5.591, 7.354, 14.841], [2.281, 0.068, 5.696], [1.097, 9.34, 9.443], [10.648, 3.989, 17.841], [9.89, 6.098, 12.106], [6.287, 4.151, 12.496], [0.872, 6.435, 9.777], [8.573, 2.441, 10.229], [7.44, 4.85, 11.635], [3.147, 8.829, 11.668], [7.872, 6.982, 7.747], [10.147, 10.115, 5.645], [5.003, 0.852, 5.41], [9.178, 7.548, 11.915], [0.402, 7.968, 9.888], [0.218, 3.897, 7.666], [5.818, 1.461, 10.554], [1.548, 1.255, 12.155], [9.927, 5.966, 6.23], [1.153, 6.205, 8.228], [1.358, 4.005, 18.938], [7.592, 0.254, 5.419], [2.017, 8.762, 12.862], [3.555, 4.084, 8.174], [7.392, 1.367, 10.395], [3.505, 4.931, 12.465], [7.889, 3.905, 10.391], [0.61, 1.472, 10.916], [6.264, 4.364, 6.415], [3.663, 5.927, 11.197], [0.319, 0.075, 10.114], [10.268, 5.58, 10.582], [4.898, 4.13, 9.087], [9.686, 2.133, 11.361], [6.743, 2.852, 5.965], [3.355, 4.049, 6.548], [0.55, 0.442, 15.076], [0.94, 9.397, 7.798], [4.732, 4.597, 5.859], [8.635, 9.6, 5.947], [7.581, 8.51, 9.869], [5.221, 9.201, 20.605], [0.573, 5.378, 17.089], [0.63, 2.603, 17.127], [6.583, 3.935, 18.498], [10.166, 0.665, 16.832], [7.99, 0.454, 22.365], [2.692, 9.199, 20.399], [1.45, 2.201, 21.987], [7.989, 7.457, 22.377], [9.037, 7.381, 18.701], [7.989, 3.95, 22.371], [5.546, 3.955, 22.414], [4.59, 3.478, 13.244], [5.546, 7.449, 22.416], [5.225, 2.203, 20.6], [9.292, 9.262, 16.889], [9.059, 0.5, 18.78], [8.664, 1.882, 16.597], [3.803, 3.94, 18.715], [8.356, 7.61, 14.997], [6.694, 2.202, 21.994], [10.468, 9.2, 20.608], [6.823, 8.808, 14.554], [3.516, 5.783, 16.739], [7.611, 2.128, 18.236], [5.548, 0.454, 22.416], [7.941, 5.71, 20.416], [6.693, 9.201, 21.997], [6.087, 5.641, 16.792], [3.75, 7.457, 18.757], [10.002, 7.316, 16.745], [1.444, 5.702, 21.99], [2.382, 2.162, 18.314], [2.527, 9.186, 18.304], [3.829, 0.452, 18.748], [4.106, 7.451, 20.885], [6.689, 5.702, 21.997], [3.763, 9.242, 16.707], [0.798, 7.84, 15.351], [9.354, 7.453, 20.898], [3.61, 2.125, 16.782], [7.939, 9.203, 20.412], [4.969, 3.863, 17.058], [5.223, 5.703, 20.597], [10.802, 3.955, 22.418], [1.247, 7.649, 18.032], [2.743, 7.454, 22.363], [6.472, 9.348, 16.559], [10.47, 5.705, 20.604], [2.34, 5.843, 18.298], [7.758, 9.225, 18.278], [4.118, 9.945, 12.321], [4.109, 3.952, 20.882], [3.647, 1.583, 13.818], [6.491, 0.384, 18.534], [2.696, 2.204, 20.399], [6.498, 7.539, 18.406], [2.743, 3.948, 22.356], [5.08, 0.443, 17.053], [4.111, 0.452, 20.882], [9.357, 3.954, 20.897], [10.803, 0.453, 22.416], [10.472, 2.205, 20.604], [1.448, 9.199, 21.989], [1.344, 0.323, 18.05], [9.36, 0.453, 20.894], [2.743, 0.449, 22.353], [9.22, 3.929, 18.638], [7.52, 5.774, 18.352], [2.693, 5.708, 20.403], [10.8, 7.45, 22.421], [7.945, 2.207, 20.41], [8.626, 5.729, 16.656], [5.695, 0.088, 14.433], [4.967, 7.423, 16.991], [2.141, 6.923, 14.2], [6.094, 2.17, 16.782], [4.941, 4.038, 14.968], [6.963, 8.741, 12.508], [7.256, 5.712, 14.96], [4.023, 7.453, 11.653], [1.854, 0.273, 13.78]]}, "run_times": ["melt and quench of 2 cells with the learned potential PET-MAD, 64 runs (154 atoms): 2,175 to 4,203 s each on 4 vCPUs (AMD EPYC, Intel Xeon).", "r²SCAN relaxation, 128 runs (154 atoms): 75 to 1,168 s each on 16 vCPUs (AMD EPYC, Intel Xeon).", "HSE06 single point, 4 runs (154 atoms): 345 to 671 s each on 16 vCPUs (AMD EPYC, Intel Xeon)."]}